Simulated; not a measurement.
{"formula": "NaLi2Bi3S6", "space_group": "C2/m", "property": "refractive index and optical absorption", "method": {"name": "r²SCAN with spin–orbit coupling, by independent particles, with the shift that would give HSE06's gap without the coupling, and without excitons, local fields or phonons", "program": "dft", "known_error": "In our tests it missed 15 measured gaps of compounds of Tl, Pb or Bi by 0.4 eV on average, mostly too low, and eight refractive indices were 4% too high."}, "notes": ["Each transition is smeared by 0.1 eV, which limits how well an onset is placed.", "The remaining notes are on the crystal's structure and ground state.", "Without spin–orbit coupling, the gap in r²SCAN of a compound of Pb, Bi or Po can be far wider than the real one, as it is in PbTe and Bi₂Te₃.", "With spin–orbit coupling a gap in r²SCAN is usually too narrow, so it needn't be nearer the real one than the gap without."], "caution": "Some of these results are doubtful; see the notes after them.", "values": {"refractive_index_at_long_wavelengths": 3.14, "electronic_permittivity": 9.89, "refractive_index_at_589_nm": 3.88, "refractive_index_at_589_nm_by_polarisation": {"at 38° from c": 3.48, "at 51° from a": 4.04, "along b": 4.1}, "birefringence_at_long_wavelengths": 0.23, "birefringence_at_589_nm": 0.612, "abbe_number": null, "onset_of_direct_absorption_at_1_per_μm_eV": 1.53, "onset_above_band_gap_eV": 0.13, "onset_of_direct_absorption_at_10_per_μm_eV": 2.17, "direct_absorption_at_589_nm_per_μm": 7.3, "efficiency_of_an_ideal_solar_cell_0.5_μm_thick_by_direct_absorption_percent": 28.6}, "structure": {"cell": {"a": 17.255, "b": 4.001, "c": 7.978, "beta": 102.6}, "sites": [["Na", "2a", 0, 0, 0], ["Li", "4i", 0.3353, 0, 0.6761], ["Bi", "2c", 0, 0, 0.5], ["Bi", "4i", 0.3322, 0, 0.1693], ["S", "4i", 0.17, 0, 0.093], ["S", "4i", 0.1696, 0, 0.5855], ["S", "4i", 0.4945, 0, 0.7438]], "relaxed_in": "r²SCAN", "starting_structure": "a calculated one from the Alexandria database"}, "ground_state": {"method": "r²SCAN", "program": "dft", "energy_above_hull_meV_per_atom": 6, "magnetic_order": "none"}, "notes_on_the_results": {"notes": ["Every transition is moved up by 0.28 eV, which without the coupling would make the least direct gap 2.10 eV, as in HSE06. The coupling narrows r²SCAN's least direct gap by 0.67 eV, to 1.15 eV, which the shift makes 1.43 eV. It narrows r²SCAN's band gap by 0.67 eV, and the same change turns the 2.07 eV in HSE06 into 1.41 eV.", "The absorption at 589 nm is rough: near that height above the edge, a sum on this k-mesh without the coupling is up to 20% off the converged absorption. The absorption that is given below without the coupling is the converged one.", "The polarisations' onsets lie close together: their spread, from where one reaches 1 per μm to where all do, is 0.02 eV.", "Up to 8 eV, the mean ε₂, smoothed by 0.1 eV, has peaks of 17 at 3.4 eV, 14 at 4.9 eV and 5.1 at 7.0 eV.", "Light of 589 nm lies above the direct gap, so the index there is the real part of a complex one, which we haven't tested and which can change fast with the wavelength. The mean index rises by 0.2115 from 656 to 486 nm, for an Abbe number of 13.6, which doesn't count, since the crystal absorbs at or near those wavelengths.", "Sunlight (AM1.5G) offers 32.7 mA/cm² above the band gap of 1.41 eV, of which a film 500 nm thick on a mirror, with no reflection at its front, absorbs 28.1. With only the radiative loss of a perfect absorber with that gap, a film's efficiency would be 28.6%.", "Without the coupling, by the same functional and shift, absorption would reach 1 per μm at 2.48 eV, which is 0.41 eV above its band gap of 2.07 eV; the spread between polarisations would be 0.45 eV; at 589 nm the absorption would be 0.08 per μm and the index 3.36; a film's efficiency would be 13.1%."]}, "run_times": {"this_property": ["r²SCAN single point (12 atoms, 36 k-points): 5 s on 4 vCPUs (AMD EPYC).", "HSE06 single point with band energies (12 atoms, 36 k-points, bands at 6 k-points): 19 s on 16 vCPUs (AMD EPYC).", "r²SCAN+SOC single point with band energies (12 atoms, 36 k-points, with a search for the band edges over many further k-points): 17 s on 16 vCPUs (Intel Xeon).", "r²SCAN+SOC single point with independent-particle optics (12 atoms, 64 k-points, 1,728-point k-mesh for the optics, 198 bands): 5.8 min on 16 vCPUs (AMD EPYC).", "r²SCAN single point with independent-particle optics (12 atoms, 64 k-points, 1,728-point k-mesh for the optics, 99 bands): 41 s on 16 vCPUs (AMD EPYC).", "r²SCAN single point with independent-particle optics (12 atoms, 80 k-points, 99 bands, k·p interpolation between the k-points): 39 s on 4 vCPUs (AMD EPYC).", "Together these used 1.9 vCPU-hours."]}}